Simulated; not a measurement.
{"step": "AlH(N(CH3)2)2* → AlH(N(CH3)2)* + N(CH3)2*", "face": "Al₃Ti(110)", "about": "Part of a network of reactions for the thermal atomic layer deposition of Al3Ti on itself. The slab was cut from the crystal at rev-vdW-DF2's lattice (a = 3.833, c = 8.610 Å), and is 8.1 Å thick, with its lowest 57% of atoms held and Al outermost. In rev-vdW-DF2 it had the lowest surface energy of 23 endings of 9 low-index faces that aren't polar, each in its smallest cell, at chemical potentials midway between those of the film's equilibria with its two neighbouring solids. In rev-vdW-DF2's tests of this slab with Cl, CO and an adatom, a finer k-mesh than the energies' moved an energy of adsorption by up to 0.03 eV (1.9%), a wider cell (where the site was the same) by 0.007 eV (0.5%), and more held layers by 0.07 eV (4.5%), where the percentages are of those energies' mean size.", "method": "Plane-wave PAW DFT in our DFT code. rev-vdW-DF2 made the structures and vibrations, from starts that learned potentials proposed, and r²SCAN+rVV10, optB88-vdW and RPBE are single points on those structures. optB88-vdW is close kin to rev-vdW-DF2, so their agreement shows little, and RPBE has no dispersion, so it binds large fragments too weakly. A star marks what is adsorbed. Each fragment is alone in its cell on a clean face, where a film that grows is crowded and rough. Energies are electronic, with no zero-point energy unless they say so. The slab is Al66Ti18, with its lowest 48 atoms held, in a cell of 1.40 nm² by 25 Å, with a dipole correction. Its k-mesh is 2×2 shifted for structures and 3×3 shifted for energies, which are extrapolated from a Gaussian smearing of 0.2 eV. Each energy had a search for lower electronic states. rev-vdW-DF2's also tested for a magnet, and the other methods have spin only where it found one. Wavenumbers are with the slab held still, so by the reduced mass the stretch of a bond to one of its atoms is too low, by up to about half where that atom is much the lighter. Reactants and products are each at their lowest found, and apart, from runs that aren't among those timed here. Free molecules and solids were relaxed in rev-vdW-DF2 too, in cells and meshes of their own, and each method has one cutoff for them and the slab. Atoms count as bonded within 1.22 times the sum of their covalent radii plus 0.1 Å, and hollows of different stacking aren't told apart.", "search": "The learned potential PET-MAD began 18 scans and 40 guesses with the bonds half made, and refined the lowest, which it also tried at 24 other places. Another learned potential climbed from 32 copies of the lowest tops. DFT tried 3 of the lowest paths, and a lower one may exist. Moves between sites and conformers are taken to be faster than the step. One calculator jumped between all these structures, which is the likely cause of any warning on its trajectory's energy.", "known_errors": ["Against 15 barriers of small molecules on Ru, Rh, Ir and NiAl, derived from measurements (three are those of functionals that match molecular beams, one of them RPBE), the mean absolute error was 0.41 eV (46% of the mean size) in rev-vdW-DF2, 0.50 (55%) in r²SCAN+rVV10, 0.35 (39%) in optB88-vdW and 0.16 (18%) in RPBE. On average rev-vdW-DF2 put the 7 from the gas 0.56 eV (77%) too low, the 5 splittings on the surface 0.29 eV (31%) too low and the 3 recombinations 0.28 eV (22%) too high. In rev-vdW-DF2, 29 differences between them of over 0.2 eV (0.87 on average) were 58% off, and 86% had the right sign. So rev-vdW-DF2 missed our pass mark (0.2 eV and 25%, with differences under 50% off and 85% right in sign). RPBE met it. Trends between faces are barely tested. No measured case had a halogen, a precursor or a large ligand, or was on Mo or a silicide.", "In all 26 whole reactions that were checked against tabulated enthalpies (of metal halides, carbonyls and RuO₄), all four methods put the way from the gaseous precursor to the film too far uphill, by a mean 1.6 to 1.9 eV a molecule (47% to 57% of the mean size). Their spread doesn't show this error, and how it's shared among the steps is unknown.", "A random 162 steps were searched again on PET-MAD alone, about three times as hard and from another seed. In rev-vdW-DF2 its top was over 0.1 eV lower (about 14% of a typical barrier) in 24, and that much higher in 11. Only 10 of the lower ones were converged saddles that lead to the products, and those were at most 0.5 eV lower.", "As a test of the program alone, VASP made r²SCAN+rVV10 single points on the same structures for 1099 steps of smaller fragments without spin. Its barriers differed from our DFT code's by a mean 0.004 eV (0.6% of their mean size), and by at most 0.03."], "outcome": "The top is a saddle that was converged on DFT's forces, with a negative curvature along its mode. DFT relaxations from its two sides gave the structures before and after it. Those could stop at 0.05 eV/Å, so either may be a shelf and no true minimum.", "top_above_the_reactants_eV": {"rev-vdW-DF2": 1.01, "r²SCAN+rVV10": 1.12, "optB88-vdW": 1.03, "RPBE": 0.94, "range": "0.18 eV, 18% of their mean size (0.11 eV without RPBE)"}, "top_above_the_free_molecule_eV": {"rev-vdW-DF2": -1.8, "r²SCAN+rVV10": -1.95, "optB88-vdW": -1.77, "RPBE": -0.56, "range": "1.39 eV, 91% of their mean size (0.18 eV without RPBE)", "signs": "agree"}, "reaction_energy_eV": {"rev-vdW-DF2": 0.22, "r²SCAN+rVV10": 0.26, "optB88-vdW": 0.22, "RPBE": 0.18, "range": "0.08 eV, 36% of their mean size (0.04 eV without RPBE)", "signs": "agree"}, "rates": {"about": "By transition-state theory, at kT/h over the highest in free energy of the top and the two sides, with no tunnelling, diffusion or count of equivalent paths. Where two fragments meet, a constant is per site, and is to be multiplied by both coverages. The adsorbate's atoms vibrate harmonically on a rigid slab, with imaginary modes and those under 50 cm⁻¹ raised to that, which understates the entropy of what is loosely bound.", "°C": [200, 300, 400], "forward": {"rev-vdW-DF2_zero_point_change_to_the_top_eV": -0.08, "rev-vdW-DF2_prefactor_over_the_top_at_300_°C_per_s": "4.4e+13", "log10_rate_constant_per_s": {"rev-vdW-DF2": [3.6, 5.5, 6.7], "r²SCAN+rVV10": [2.6, 4.6, 6.0], "optB88-vdW": [3.5, 5.4, 6.6], "RPBE": [4.4, 6.1, 7.3], "range": [1.8, 1.5, 1.3], "range_without_RPBE": [1.0, 0.9, 0.7]}}, "backward": {"rev-vdW-DF2_zero_point_change_to_the_top_eV": -0.04, "rev-vdW-DF2_prefactor_over_the_top_at_300_°C_per_s": "9.8e+12", "log10_rate_constant_per_s": {"rev-vdW-DF2": [5.0, 6.4, 7.4], "r²SCAN+rVV10": [4.4, 5.9, 6.9], "optB88-vdW": [4.9, 6.3, 7.3], "RPBE": [5.3, 6.7, 7.6], "range": [0.9, 0.8, 0.7], "range_without_RPBE": [0.6, 0.5, 0.5]}}, "from_the_gas": {"about": "Of an ideal gas that is trapped at every collision, and then either leaves or takes this step, on 15 sites a nm².", "collisions_per_site_and_s_at_10_Pa": [7500.0, 6800.0, 6300.0], "log10_chance_per_collision": {"rev-vdW-DF2": [0.0, 0.0, 0.0], "r²SCAN+rVV10": [0.0, 0.0, 0.0], "optB88-vdW": [0.0, 0.0, 0.0], "RPBE": [-0.3, -1.1, -1.7], "range": [0.3, 1.1, 1.7], "range_without_RPBE": [0.0, 0.0, 0.0]}}}, "in_rev-vdW-DF2": {"apart": {"AlH(N(CH3)2)2*": "Al to 4 Al and 1 Ti; N to 1 Al (×2); H to 1 Al", "AlH(N(CH3)2)*": "Al to 4 Al and 1 Ti; N to 1 Al", "N(CH3)2*": "N to 2 Al"}, "along_the_path": {"before": {"eV_against_the_top_on_the_structures_mesh": -1.01, "parting_Al1–N6_Å": 1.97, "bonded": "Al to 4 Al and 1 Ti; N to 1 Al (×2); H to 1 Al"}, "top": {"eV_against_the_top_on_the_structures_mesh": 0.0, "parting_Al1–N6_Å": 3.07, "bonded": "Al to 5 Al and 1 Ti; N to 1 Al (×2); H to 1 Al"}, "after": {"eV_against_the_top_on_the_structures_mesh": -0.54, "parting_Al1–N6_Å": 3.85, "bonded": "Al to 5 Al and 1 Ti; N to 2 Al; N to 1 Al; H to 1 Al"}}, "at_the_top": {"bonds_to_the_slab_Å": {"Al1–Ti(s)": [2.55], "Al1–Al(s)": [2.59, 2.69, 2.9, 3.13, 3.17], "N6–Al(s)": [1.88], "N15–Al(s)": [2.12], "H20–Al(s)": [1.88]}, "own_bonds_Å": {"C2–N6": 1.45, "N6–C7": 1.45, "Al1–N15": 1.94, "C11–N15": 1.48, "N15–C16": 1.48, "Al1–H20": 1.75}, "bader_charge_e": -1.59, "bader_charges_e": {"Al1": 0.92, "C2": 0.33, "N6": -1.36, "C7": 0.33, "C11": 0.29, "N15": -1.5, "C16": 0.3}, "work_function_eV": {"clean": 4.3, "with_it": 3.67}, "d_band_centre_of_the_bonded_atoms_when_clean_eV": 1.23, "largest_move_of_a_slab_atom_Å": 0.2, "wavenumbers_cm-1": "129i 56 83 85 103 111 125 178 199 207 226 228 245 253 258 273 287 342 400 482 523 573 849 886 932 1020 1042 1066 1073 1095 1107 1132 1142 1205 1222 1276 1382 1383 1403 1407 1410 1416 1421 1434 1436 1438 1452 1457 2798 2849 2859 2881 2890 2892 2948 2949 2954 2958 2971 2989", "structure_Å": "Al1 0.00 0.00 1.16; C2 2.15 -3.07 2.81; H3 1.35 -2.95 3.57; H4 3.09 -3.28 3.37; H5 1.92 -3.95 2.20; N6 2.28 -1.89 1.98; C7 2.70 -0.73 2.74; H8 1.96 -0.46 3.53; H9 2.85 0.14 2.09; H10 3.65 -0.91 3.27; C11 -2.02 1.23 2.83; H12 -1.83 0.72 3.79; H13 -2.67 0.59 2.22; H14 -2.56 2.17 3.04; N15 -0.76 1.51 2.12; C16 0.11 2.33 2.98; H17 -0.37 3.30 3.20; H18 1.08 2.54 2.49; H19 0.32 1.82 3.94; H20 -0.79 -1.42 1.81; Ti(s) 0.50 0.09 -1.34; Al(s) -2.21 0.10 -1.10; Al(s) -0.95 -2.16 0.09; Al(s) 1.84 2.19 -0.10; Al(s) 1.86 -1.99 0.15; Al(s) -0.95 2.31 0.17"}}, "notes": ["No barrier was sought between the gas and its adsorbed state."], "run_times": ["a search for a fragment's poses with the learned potential PET-MAD (104 atoms): 736 s on 16 vCPUs (AMD EPYC).", "a search for a step's saddles with the learned potential PET-MAD (104 atoms): 1,244 s on 16 vCPUs (AMD EPYC).", "rev-vdW-DF2 search for a saddle and its ends in our DFT code, with the learned potential PET-MAD choosing the steps, 2 runs (104 atoms): 440 to 812 s each on 16 vCPUs (AMD EPYC, Intel Xeon).", "rev-vdW-DF2 relaxation of a slab in our DFT code (84 atoms): 22 s on 16 vCPUs (AMD EPYC).", "rev-vdW-DF2 single point on a slab in our DFT code, with a search for lower electronic states, 3 runs (84 to 104 atoms): 16 to 228 s each on 16 vCPUs (AMD EPYC).", "r²SCAN+rVV10 single point on a slab in our DFT code, with a search for lower electronic states, 2 runs (84 to 104 atoms): 87 to 189 s each on 16 vCPUs (AMD EPYC).", "optB88-vdW single point on a slab in our DFT code, with a search for lower electronic states, 2 runs (84 to 104 atoms): 23 to 58 s each on 16 vCPUs (AMD EPYC).", "RPBE single point on a slab in our DFT code, with a search for lower electronic states, 2 runs (84 to 104 atoms): 21 to 126 s each on 16 vCPUs (AMD EPYC, Intel Xeon).", "searches for saddles and their ends with a learned potential, and not DFT (104 atoms): 39 s on one shared H100.", "rev-vdW-DF2 force constants of an adsorbate by finite differences in our DFT code, 4 runs (104 atoms): 350 to 552 s each on 16 vCPUs (AMD EPYC, Intel Xeon)."]}